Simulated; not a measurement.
{"formula": "Bi3InO6", "space_group": "R-3", "property": "point defect", "of": {"defect": "Sn on In's site", "site": ["In", "3a", 0, 0, 0]}, "method": {"name": "r²SCAN supercell at one k-point, searched from several starting structures in PBEsol, corrected for its size, and set against HSE06's band edges", "program": "VASP 6.6.1, with our DFT code for the band edges and the permittivity, and pydefect 0.10.1 for the correction", "known_error": "Twenty donors' levels were 0.15 eV from measured ones on average, but the seven deeper than 0.1 eV were 0.4 off and the worst 1.4; formation energies were 0.5 eV off for Schottky and Frenkel pairs, nearly all in halides, and a like calculation of neutral oxygen vacancies was 0.8 eV off."}, "notes": ["Charges from +1 to −1 were calculated, in a supercell of 60 atoms whose images lie 10.3 Å apart. There, at one mean-value k-point, away from Γ, VASP relaxed twelve defect structures with PBEsol, and then, with r²SCAN, the best at each charge that the defect held. A relaxation stops, often at its first step in the second functional, once it is predicted to gain under 4 meV more in the first or 8 meV in the second, and that gain is counted. One that runs out of steps may have up to 50 meV left. The size correction (after Kumagai and Oba) uses a static permittivity of 15 to 28 by axis. Of two sites it is on the one that is lowest at a charge of +1, by 0.23 eV in PBEsol. Its other charges were started only there, and on another site its levels may differ.", "Only the nearest neighbours are listed, so longer bonds may be left out. In such a compound of Bi, HSE06's gap may be too wide as well as too narrow, and the levels' depths err with it. The edges' error also passes into the formation energies of charged states, and of those with a shallow or localised carrier.", "The remaining notes are on the crystal's structure and ground state.", "With spin–orbit coupling a gap in r²SCAN is usually too narrow, so it needn't be nearer the real one than the gap without."], "caution": "Some of these results are doubtful; see the notes after them.", "values": {"host_band_gap_eV": 3.38, "stable_charges": [1], "further_charges_may_be_stable": true, "transition_levels": [], "formation_energy_with_fermi_level_at_valence_band_top_eV": {"+1": -1.85}, "formation_energy_with_fermi_level_in_mid_gap_eV": -0.16, "growth_for_these_energies": {"favours_the_defect": "most", "chemical_potentials_from_elements_at_0_K_eV": {"Sn": -1.5, "In": -1.42}, "in_equilibrium_with": ["the phases into which the crystal would decompose, in its place", "elemental Bi", "solid Bi₂O₃ from the Materials Project", "solid In₂O₃ from the Materials Project", "solid Bi₂Sn₂O₇ from OQMD"]}}, "structure": {"cell": {"a": 10.327, "c": 10.749}, "sites": [["Bi", "18f", 0.05, 0.2571, 0.2031], ["In", "3a", 0, 0, 0], ["In", "3b", 0, 0, 0.5], ["O", "18f", 0.0202, 0.1725, 0.8715], ["O", "18f", 0.0562, 0.2017, 0.3936]], "relaxed_in": "r²SCAN", "starting_structure": "a calculated one from the Alexandria database"}, "ground_state": {"method": "r²SCAN", "program": "our DFT code", "energy_above_hull_meV_per_atom": 59, "magnetic_order": "none"}, "notes_on_the_results": {"notes": ["Aligned by the mean electrostatic potential, HSE06's valence-band top lies 0.45 eV below r²SCAN's, and its conduction-band bottom 0.21 eV above r²SCAN's, whose gap is 2.72 eV with the supercell's settings. These values leave out spin–orbit coupling, which narrows the ground state's gap by 0.23 eV. Unless it is said below, a deep level stays put while those edges move, so its depth changes by that edge's shift.", "At a charge of +1, it has 6 O at 2.09 Å, where In had 6 O at 2.18 Å. At a charge of −1, it has 5 O at 2.09 to 2.51 Å, where In had 6 O at 2.18 Å (of which 1 O is now 3.44 Å away), and one O atom has moved 1.5 Å away from the defect's site.", "These energies put the crystal 59 meV per atom above its competing phases of other formulas, so it is taken as level with them, which narrows the chemical potentials' range or fixes them.", "The following capture's numbers are only for information, and aren't settled, since the energy of one of its two charges isn't. At a charge of 0 the defect can capture a hole from the valence-band top, which frees 3.03 eV. The atoms then move, by 10.2 amu^½ Å in mass-weighted distance, and give 1.44 eV to phonons, so the emission peaks at 1.59 eV. Of that relaxation, 0.24 eV is the correction for the cell's size, mostly for the ions' polarisation beyond it. The motion and its forces are only those within the cell. By the forces that set off that motion, the phonons' mean energy is 31 meV, and so the Huang–Rhys factor is 47. That makes the band 0.49 eV wide at half its height in the cold, and 0.68 eV at 300 K. The two states' parabolas cross 0.44 eV up, which is the classical barrier to capture without light. Any error in HSE06's gap passes into these energies. This capture is at the level (+1/0), 3.03 eV above the valence-band top and 0.35 eV below the conduction-band bottom. That isn't among the levels above, since the state at a charge of 0 misses being stable by 0.06 eV where it comes nearest. In that state the electron traps itself. 56% of its orbital is on one Bi, with 7% on one O nearby. The Bi's 5 bonds to O, of 2.17 to 2.66 Å, change by between −0.06 and +0.78 Å. The Bi moves 0.55 Å relative to those neighbours.", "At a charge of −1, but for the move of the conduction-band bottom to HSE06's, electrons are bound hardly more deeply than in the perfect crystal, if at all, and may lie on the host. So that charge isn't counted. Whether a charge more negative than +1 is stable isn't known, since that turns on an energy that this method can't give.", "These numbers aren't settled, and are only for information. With the Fermi level at the valence-band top, the formation energy came out at 1.18 eV at a charge of 0 and 4.09 eV at −1. Counted from the valence-band top, the runs put the level (+1/−1) at 2.97 eV.", "O₂ is taken as no richer than at 1000 K and 1 bar, and all else is at 0 K. With the Fermi level less than 1.85 eV above the valence-band top its energy is below zero, so it would form until it had pushed the Fermi level back. No growth is in equilibrium with so unstable a crystal. Its own atoms' chemical potentials are on average 0.06 eV higher than those that are used, and one element's may be many times that, which would shift the formation energies, but not the levels.", "The remaining notes are on the crystal's structure and ground state.", "Without spin–orbit coupling, a wide gap in r²SCAN of an oxide of Bi is typically within about 10% of the measured edge of absorption."]}, "run_times": {"this_property": ["Our DFT code, r²SCAN single point (20 atoms, 54 k-points): 14 s on 4 vCPUs (Intel Xeon Platinum 8488C).", "Our DFT code, HSE06 single point with band energies (20 atoms, 54 k-points, bands at 3 k-points): 2.9 min on 16 vCPUs (AMD EPYC).", "Our DFT code, r²SCAN single point with band energies (20 atoms, 81 k-points, bands at 4 k-points): 11 s on 4 vCPUs (Intel Xeon 6975P-C).", "Our DFT code, r²SCAN DFPT Γ-point phonons, permittivity and Born charges with their ground state (20 atoms, 54 k-points, further k-points of its own for the field's response): 74 s on 16 vCPUs (AMD EPYC).", "pydefect, finite-size charge corrections, 17 runs: 2 to 5 s each on 4 vCPUs, summing to 43 s.", "Its runs, timed or not, include those on the perfect crystal, and any on an element, but not those behind its hull of competing phases."]}}